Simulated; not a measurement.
{"formula": "CsYCdSe3", "space_group": "Cmcm", "property": "relaxed structure and ground state", "method": {"name": "vdW-DF3-opt2", "program": "VASP 6.6.1", "in_general": "The crystal is relaxed with density functional theory in VASP, a plane-wave PAW code, using vdW-DF3-opt2, a nonlocal van der Waals functional, with spin. DFT starts from a learned potential's guess (PET-MAD or PET-OMat) where that lies near the starting structure, and from the starting structure too where the guess goes far. A few collinear magnetic orders are tried wherever a moment survives, and the relaxation keeps the starting symmetry unless such an order lowers it. All this is at 0 K, for perfectly ordered crystals, without zero-point energy, spin–orbit coupling or a Hubbard U. VASP gives the energies, forces and stresses, and our own optimiser moves the atoms and the cell, with the stress corrected for the finite cutoff."}, "values": {"volume_Å3_per_atom": 30.76, "density_g_per_cm3": 5.14, "formation_energy_eV_per_atom": -1.403, "band_gap_eV": 2.01, "least_direct_gap_eV": 2.01, "magnetic_order": "none"}, "structure": {"cell": {"a": 4.241, "b": 15.768, "c": 11.042}, "sites": [["Cs", "4c", 0, 0.2559, 0.25], ["Y", "4a", 0, 0, 0], ["Cd", "4c", 0, 0.5425, 0.25], ["Se", "4c", 0, 0.9385, 0.25], ["Se", "8f", 0, 0.378, 0.5432]], "relaxed_in": "vdW-DF3-opt2", "starting_structure": "a measured one from the Crystallography Open Database", "before_relaxation": {"space_group": "Cmcm", "cell": {"a": 4.239, "b": 15.819, "c": 11.064}, "sites": [["Cs", "4c", 0, 0.2576, 0.25], ["Y", "4a", 0, 0, 0], ["Cd", "4c", 0, 0.5423, 0.25], ["Se", "4c", 0, 0.9408, 0.25], ["Se", "8f", 0, 0.3796, 0.5451]]}}, "measured": ["Measured at 153 K: a = 4.239 Å, b = 15.819 Å and c = 11.064 Å (Mitchell et al., Inorganic Chemistry, 2003; COD 4313788). The relaxed volume is 0.5% smaller. In the measured cell, the relaxed fractional coordinates put every atom within 0.04 Å of its measured place."], "notes_on_the_results": {"notes": ["Relaxed CsYCdSe₃: space group Cmcm, 12 atoms in the primitive cell, 30.76 Å³ per atom, 5.14 g/cm³", "Neighbours: Cs has 8 Se (2 at 3.58, 4 at 3.76 and 2 at 3.77 Å). Y has 6 Se (4 at 2.90 and 2 at 2.93 Å) [YSe₆ octahedron, angles 86 to 94°]. Cd has 4 Se (2 at 2.61 and 2 at 2.68 Å) [CdSe₄ tetrahedron, angles 105 to 122°]. Se1 has 2 Cd at 2.68 Å, 2 Y at 2.93 Å and 2 Cs at 3.58 Å. Se2 has 1 Cd at 2.61 Å, 2 Y at 2.90 Å and 3 Cs (2 at 3.76 and 1 at 3.77 Å). The shortest Y–Cd distance is 3.54 Å and Cs–Cd 3.98 Å.", "Formation energy: −1.403 eV per atom, from bcc Cs (space group Im-3m), hcp Y (space group P6_3/mmc), hcp Cd (space group P6_3/mmc) and trigonal Se (space group P3_121).", "Magnetism: no moments survive from a start with parallel spins.", "Band gap (vdW-DF3-opt2): 2.01 eV, direct, at Γ."]}, "run_times": {"this_calculation": ["VASP, vdW-DF3-opt2 single point, 2 runs (12 atoms): 80 s (20 k-points, spin-polarised, light settings) and 86 s (81 k-points) on 16 vCPUs (Intel Xeon).", "The learned potential PET-OMat, finite-difference Hessian to precondition DFT's relaxation (12 atoms): 10 s on 4 vCPUs (Intel Xeon).", "VASP, vdW-DF3-opt2 relaxation (12 atoms, 20 k-points, 4 steps): 3.9 min on 16 vCPUs (AMD EPYC).", "VASP, vdW-DF3-opt2 single point with band energies (12 atoms, 24 k-points, bands at 53 k-points): 2.8 min on 16 vCPUs (AMD EPYC).", "Together these used 2.5 vCPU-hours."]}}